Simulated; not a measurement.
{"formula": "Y2Pt12Si7", "space_group": "P-3", "property": "electric field gradients and quadrupole couplings", "method": {"name": "r²SCAN", "program": "dft", "known_error": "These runs use's own PAW data, which differ from the ground state's."}, "notes": ["The gradients are for atoms at rest. Vzz is the tensor's principal value of largest size. A site's number counts its element's sites in the structure's order.", "Spin–orbit coupling is left out, which can move the gradients at and beside Pt. In our tests it moved some heavy elements' by next to nothing, and Bi's in Bi₂Se₃ by over half."], "caution": "Some of these results are doubtful; see the notes after them.", "values": {"sites": {"Y": {"Vzz_1e21_V_per_m2": -4.14, "asymmetry": 0.0}, "Pt1": {"Vzz_1e21_V_per_m2": -7.36, "asymmetry": 0.7, "Vzz_axis": "at 64° to its shortest bond (to Si)"}, "Pt2": {"Vzz_1e21_V_per_m2": -3.4, "asymmetry": 0.74, "Vzz_axis": "at 31° to its shortest bond (to Si)"}, "Si1": {"Vzz_1e21_V_per_m2": 5.8, "asymmetry": 0.0}, "Si2": {"Vzz_1e21_V_per_m2": 2.24, "asymmetry": 0.11}}}, "structure": {"cell": {"a": 9.886, "c": 3.925}, "sites": [["Y", "2d", "1/3", "2/3", 0.2527], ["Pt", "6g", 0.0741, 0.4537, 0.7503], ["Pt", "6g", 0.113, 0.2603, 0.2562], ["Si", "1a", 0, 0, 0], ["Si", "6g", 0.1163, 0.7118, 0.7523]], "relaxed_in": "r²SCAN", "starting_structure": "a calculated one from the Alexandria database"}, "ground_state": {"method": "r²SCAN", "program": "dft", "energy_above_hull_meV_per_atom": 10, "magnetic_order": "none"}, "notes_on_the_results": {"notes": ["By Löwdin's projections in the DFT code, Pt1's d orbitals hold 9.00 electrons, and dxy + dx²−y² − (dxz + dyz)/2 − dz² is −0.04, with z along the axis of Vzz; Pt2's d orbitals hold 9.01 electrons, and dxy + dx²−y² − (dxz + dyz)/2 − dz² is +0.03, with z along the axis of Vzz. These counts move charge from anions to cations, so they compare only between sites with like neighbours, and to about 0.03 electron. A positive imbalance makes Vzz more positive, but uneven p orbitals, which aren't counted, often outweigh it.", "The gradient at Pt1 and Pt2 is what is left of large parts that cancel.", "At Y, Si1 and Si2, a coarser mesh of k-points may change the gradient by up to a quarter, or by 0.04 × 10²¹ V/m² where it is small.", "We haven't compared a gradient at Pt1 and Pt2 with measurement, so the known error doesn't cover it."]}, "run_times": {"this_property": ["r²SCAN single point with electric field gradients (21 atoms, 648 k-points): 76 s on 16 vCPUs (Intel Xeon).", "r²SCAN single point with electric field gradients on a coarser k-mesh as a check (21 atoms, 325 k-points): 3.0 min on 4 vCPUs (Intel Xeon).", "r²SCAN single point (21 atoms, 325 k-points): 16 s on 16 vCPUs (AMD EPYC).", "Together these used 37 vCPU-minutes."]}}